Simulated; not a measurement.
{"material": "amorphous Hf₉₁Si₉ oxide", "nominal_atomic_percent": {"Hf": 30.33, "O": 66.67, "Si": 3.0}, "how_its_cells_were_made": "The learned potential PET-MAD-S 1.6 cooled 6 melts of about 99 atoms (starting temperature 4100 to 4500 K) at 90 to 98 K/ps, with its pressure corrected to DFT's, to 45% of their starting temperature, and then to 300 K in a few ps. VASP, in r²SCAN+rVV10 without spin, then relaxed each glass's atoms and volume at 0 K. Springs kept the hot anions from pairing. So fast a quench leaves more disorder than a real glass has, and the composition may really crystallise or unmix.", "cell": "Number 4 of 6. One cell's values scatter about the glass's.", "atoms_in_the_cell": {"Hf": 30, "O": 66, "Si": 3}, "structure": {"method": "A learned potential's quench, last relaxed in r²SCAN+rVV10 by our DFT code.", "cubic_cell_side_angstrom": 10.691, "positions_angstrom": {"Hf": [[1.8, 8.95, 4.38], [5.76, 1.86, 2.49], [5.54, 5.88, 7.91], [10.37, 8.73, 8.58], [7.7, 6.78, 0.06], [7.25, 9.19, 8.28], [3.11, 2.91, 7.2], [6.98, 3.29, 10.11], [5.21, 7.89, 4.45], [4.09, 4.49, 4.78], [8.95, 8.64, 5.01], [2.06, 10.37, 9.46], [9.48, 5.44, 3.11], [3.24, 8.12, 7.47], [10.62, 0.7, 6.29], [10.66, 2.72, 0.8], [1.42, 2.9, 4.29], [2.05, 5.59, 1.75], [1.91, 0.39, 1.9], [3.24, 2.69, 0.03], [9.06, 0.78, 3.24], [0.75, 5.88, 5.84], [9.31, 5.64, 8.26], [3.69, 0.5, 5.18], [1.97, 5.57, 9.19], [4.03, 7.89, 0.4], [5.27, 5.12, 2.03], [5.11, 0.73, 8.68], [10.13, 8.43, 1.48], [6.92, 1.29, 5.63]], "O": [[6.8, 7.34, 8.86], [2.1, 0.49, 3.95], [7.95, 4.99, 4.32], [2.9, 9.68, 0.53], [9.29, 1.68, 7.39], [8.76, 10.35, 9.05], [0.37, 6.63, 2.08], [6.52, 3.55, 1.34], [3.45, 2.55, 4.9], [2.09, 7.11, 4.93], [8.03, 8.84, 0.55], [0.25, 4.74, 8.75], [2.03, 4.23, 5.97], [3.86, 1.42, 1.73], [2.69, 4.69, 3.43], [1.59, 1.35, 0.04], [9.54, 3.8, 1.92], [3.86, 9.3, 4.04], [3.72, 6.85, 2.08], [6.3, 10.4, 7.07], [5.46, 0.75, 4.29], [9.93, 6.96, 4.62], [5.24, 5.99, 3.95], [0.52, 10.61, 8.1], [1.67, 8.44, 8.69], [1.11, 9.22, 2.5], [5.8, 4.49, 9.19], [3.13, 1.43, 8.83], [0.17, 9.54, 5.41], [1.49, 2.5, 2.32], [5.25, 3.55, 3.44], [4.91, 7.46, 6.39], [5.83, 6.46, 0.64], [7.41, 5.6, 6.98], [6.25, 10.12, 9.89], [8.6, 6.74, 1.82], [4.15, 6.99, 9.06], [3.05, 3.92, 8.97], [8.24, 4.96, 9.93], [1.65, 1.71, 6.34], [7.02, 8.42, 4.6], [9.2, 9.41, 3.06], [1.4, 4.17, 0.35], [8.77, 8.76, 7.07], [0.28, 4.59, 4.17], [3.82, 4.38, 0.99], [7.51, 1.93, 3.7], [9.58, 4.62, 6.44], [2.24, 6.76, 0.08], [2.76, 9.67, 6.23], [7.1, 1.73, 8.7], [2.28, 6.3, 7.36], [10.41, 1.74, 4.46], [4.56, 4.47, 6.74], [3.93, 9.7, 8.68], [8.56, 0.12, 5.24], [9.13, 2.24, 10.07], [10.51, 7.01, 7.33], [7.25, 3.15, 6.11], [10.38, 0.87, 1.74], [5.48, 9.01, 1.4], [7.11, 0.48, 1.57], [9.42, 7.27, 9.65], [4.7, 1.57, 6.82], [5.15, 2.11, 10.23], [0.2, 9.34, 10.55]], "Si": [[8.03, 4.54, 5.86], [6.72, 9.81, 0.77], [8.69, 1.28, 8.82]]}}, "density": {"method": "The volume that VASP's r²SCAN+rVV10 gave after the learned potential's quench.", "known_error": "It was 4% from the measured density (root mean square) in 45 oxide glasses and dense films.", "g_per_cm3": 8.83}, "thermal_conductivity": {"method": "Calculated by the harmonic theory of Allen and Feldman, in r²SCAN+rVV10 without spin, by our plane-wave PAW DFT code. That relaxed the cell's atoms again at its volume, to 0.003 eV/Å, and found its force constants by perturbation theory, at 500 eV and Γ. They were interpolated to 4×4×4 wavevectors, with the long-ranged forces of the Born charges. A mode's diffusivity sums its couplings to the others by the heat flux, and we gave that sum's delta function a Gaussian's standard deviation of 1.2 meV, which is four spacings of the lower half of the modes. The modes have Bose–Einstein statistics, and the structure is frozen at every temperature. Anharmonicity, the long free paths of sound waves, any electrons' heat and a film's interfaces are left out.", "known_error": "It usually reads low, and it failed its check on films. For about 55 bulk oxide glasses at room temperature, it gave a median 0.8 of the measured value, and 0.65 to 1.1 for eight in ten. About a quarter of those were measured as diffusivities, which we multiplied by our own heat capacities. For 19 oxide and nitride films the median was 0.8 too, but that range was 0.5 to 1.6, and it predicted the changes between one laboratory's films no better than assuming none. In–Zn and In–Ga–Zn oxides read 0.45 to 0.75, and no oxide of Hf or Zr could be checked. Other temperatures are nearly unchecked, and the cold values can be much lower still, as Si₃N₄'s was at 100 K.", "cautions": ["Some of these results are doubtful; see the notes after them."], "at_300_k_w_per_m_k": 0.822, "along_x_y_and_z_at_300_k_w_per_m_k": [0.806, 0.824, 0.836], "by_temperature_w_per_m_k": {"100 K": 0.408, "150 K": 0.559, "200 K": 0.675, "250 K": 0.76, "300 K": 0.822, "400 K": 0.9, "500 K": 0.944, "600 K": 0.971}, "notes_on_the_results": {"cautions": ["In this cell, some interpolated modes away from Γ are imaginary, and are left out."]}}, "dielectric_response": {"method": "Perturbation theory in r²SCAN+rVV10 by our DFT code, on a shifted 2×2×2 mesh, with the ions' part from the harmonic modes at Γ. One soft mode can dominate that part in a cell.", "known_error": "These weren't themselves checked against measurements. In 356 oxide cells both constants were a median 2% above those of a method in VASP, whose static constant erred by about 25% against measured oxides. That one was 1.6 to 1.8 times too high for five of nine films with much La or Zr, and only 0.4 to 0.6 of the four highest measured constants, those of Nb₂O₅, SrTa₂O₆, LaLuO₃ and a bismuth borate.", "electronic_dielectric_constant": 4.19, "static_dielectric_constant": 19.4, "mean_born_charges_e": {"Hf": 4.98, "O": -2.43, "Si": 3.61}}, "run_times": ["r²SCAN+rVV10 relaxation, perturbation theory with a field and Allen–Feldman sums in our DFT code (99 atoms): 733 s on 16 vCPUs (AMD EPYC)."]}